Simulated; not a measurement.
{"formula": "CaAlO(BO3)", "space_group": "Ccc2", "property": "spin–orbit splittings at the band edges", "method": {"name": "r²SCAN with spin–orbit coupling", "program": "dft", "known_error": "In our tests on 11 semiconductors with no atom heavier than tellurium, r²SCAN's split-off energies were typically 5% under the measured ones (in Carrier and Wei, arXiv:cond-mat/0403409), while its gaps are usually too narrow, and its spin splittings have had only one test against measurement (Sakano et al., arXiv:1205.3005)."}, "notes": ["The bands, and so the gap, were made self-consistent with spin–orbit coupling, with no atom moved.", "Coordinates of k are in the reciprocal axes of the conventional cell.", "The remaining notes are on the crystal's structure and ground state.", "The gap in r²SCAN is typically 20 to 30% too narrow, by our tests."], "structure": {"cell": {"a": 8.264, "b": 15.223, "c": 5.75}, "sites": [["Ca", "8d", 0.1425, 0.0931, 0], ["Al", "8d", 0.0136, 0.2942, 0.2713], ["B", "8d", 0.2368, 0.3901, 0.5343], ["O", "8d", 0.0317, 0.2334, 0.018], ["O", "8d", 0.1308, 0.058, 0.5635], ["O", "8d", 0.1508, 0.3674, 0.7316], ["O", "8d", 0.1882, 0.3613, 0.3169]], "relaxed_in": "r²SCAN", "starting_structure": "a measured one from the Crystallography Open Database"}, "values": {"r²SCAN_gap_without_the_coupling_eV": 5.46, "r²SCAN_gap_with_the_coupling_eV": 5.46, "valence_top_at": "near k = (0.19, 0.02, 0)", "conduction_bottom_at": "Γ", "valence_spin_splitting_meV": 4, "valence_spin_splitting_coefficient_α_eV_Å": "under 0.05", "conduction_spin_splitting_meV": 0, "conduction_spin_splitting_coefficient_α_eV_Å": "under 0.05"}, "ground_state": {"method": "r²SCAN", "program": "dft", "energy_above_hull_meV_per_atom": 10, "magnetic_order": "none"}, "notes_on_the_results": {"notes": ["Without the coupling, neither edge is a threefold level that lies clear of the other bands, so no split-off energy is given.", "Spins at the valence edge: the band's two branches lie 4.3 meV apart. The edge lies 0.143 Å⁻¹ from Γ, where time reversal makes them meet, and 4.3 meV higher than the band there. Near Γ they have no splitting that is linear in k, or one with a coefficient under 0.05 eV Å.", "Spins at the conduction edge: the band's two branches lie within 1 meV of each other. Near Γ they have no splitting that is linear in k, or one with a coefficient under 0.05 eV Å."]}, "run_times": {"this_property": ["r²SCAN+SOC single point with band energies (28 atoms, 24 k-points, with a search for the band edges): 5.9 min on 16 vCPUs (AMD EPYC)."]}}